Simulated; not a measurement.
{"step": "SiH3CH3* → CH3* + SiH3*", "covered_by": "(CH3)3CN*, 4 in the cell, or 2.4 a nm²", "face": "tetragonal MoSi₂(112)", "about": "Part of a network of reactions for the thermal atomic layer deposition of MoSi2 on itself. The slab was cut from the crystal at rev-vdW-DF2's lattice (a = 3.215, c = 7.867 Å), and is 8.3 Å thick, with its lowest 57% of atoms held and Si outermost. In rev-vdW-DF2 it had the lowest surface energy of 19 endings of 9 low-index faces that aren't polar, each in its smallest cell, at chemical potentials midway between those of the film's equilibria with its two neighbouring solids. In rev-vdW-DF2's tests of this slab with Cl, CO and an adatom, a finer k-mesh than the energies' moved an energy of adsorption by up to 0.02 eV (1.8%), a wider cell (where the site was the same) by 0.03 eV (2.3%), and more held layers by 0.09 eV (7.4%), where the percentages are of those energies' mean size. Its outer atoms shift off their symmetric places, in patterns that lie within 0.02 eV a cell of one another. The film is taken to be this form of the crystal, though it may grow in another, or be amorphous.", "method": "Plane-wave PAW DFT in our DFT code. rev-vdW-DF2 made the structures and vibrations, from starts that learned potentials proposed, and r²SCAN+rVV10, optB88-vdW and RPBE are single points on those structures. optB88-vdW is close kin to rev-vdW-DF2, so their agreement shows little. RPBE has no dispersion, so it binds large fragments too weakly, to the slab and to each other. A star marks what is adsorbed. Energies are electronic, with no zero-point energy unless they say so. PET-MAD ran with D3 dispersion. The slab is Mo32Si80, with its lowest 64 atoms held, in a cell of 1.65 nm² by 27.5 Å, with a dipole correction. Its k-mesh is 2×2 shifted for structures and 2×2 shifted for energies, which are extrapolated from a Gaussian smearing of 0.2 eV. Each energy had a search for lower electronic states. rev-vdW-DF2's also tested for a magnet, and the other methods have spin only where it found one. In a bond or a structure the slab's atoms are marked (s) and the layer's (l), and z is from the slab's highest atom under the layer alone. Atoms count as bonded within 1.22 times the sum of their covalent radii plus 0.1 Å, and hollows of different stacking aren't told apart. Wavenumbers are with the slab held still, so by the reduced mass the stretch of a bond to one of its atoms is too low, by up to about half where that atom is much the lighter. The layer is held still too, so the stretch of a heavy atom's bond to one of its light atoms can be several times too low. The layer's copies are spectators, and whatever the equation names is added to them. Every structure has that same count, which stay whole on the slab but are arranged anew, and its energy is taken against the layer alone, as its own search arranged it, which needn't be the lowest way. What is added can squeeze the spectators into the rest of a small cell, which can cost more than on a wide face at this coverage. Only a metal atom that is added, bare or in a complex, may bond to spectators, and not if one of its ligands is their like. Any other bond to one counts as another species, and so as another step. Whether such a layer would form, or last at a process's temperature, isn't tested here. Each reactant and product is at its lowest found, in a cell of its own with the whole layer. But SiH3CH3* was sought by landing the free molecule, so a lower form may lie behind a barrier. A path may pass through such a form, and the values still count from the given one.", "the_layer_alone_in_rev-vdW-DF2": {"copies_by_their_bonds": {"N to 1 Mo and 2 Si": 4}}, "search": "The learned potential PET-MAD began 18 scans and 40 guesses with the bonds half made, tried tops in 112 further arrangements of the spectators, and refined the lowest. DFT tried 1 of its lowest paths, and a lower one may exist. Moves between sites, of the spectators too, are taken to be faster than the step.", "known_errors": ["Against 15 barriers of small molecules on Ru, Rh, Ir and NiAl, derived from measurements (three are those of functionals that match molecular beams, one of them RPBE), the mean absolute error was 0.41 eV (46% of the mean size) in rev-vdW-DF2, 0.50 (55%) in r²SCAN+rVV10, 0.35 (39%) in optB88-vdW and 0.16 (18%) in RPBE. On average rev-vdW-DF2 put the 7 from the gas 0.56 eV (77%) too low, the 5 splittings on the surface 0.29 eV (31%) too low and the 3 recombinations 0.28 eV (22%) too high. In rev-vdW-DF2, 29 differences between them of over 0.2 eV (0.87 on average) were 58% off, and 86% had the right sign. So rev-vdW-DF2 missed our pass mark (0.2 eV and 25%, with differences under 50% off and 85% right in sign). RPBE met it. Trends between faces are barely tested. No measured case had a halogen, a precursor or a large ligand, or was on Mo or a silicide.", "That check is of clean faces. Among spectators only two values were checked, water's binding among O on Ru and CO's barrier to burning among O on Rh (with 0.44 of a layer, against the measured 0.5), and the mean absolute error was 0.18 eV (20% of the mean size) in rev-vdW-DF2, 0.33 (37%) in r²SCAN+rVV10, 0.18 (21%) in optB88-vdW and 0.27 (30%) in RPBE. These are too few for a pass.", "A lower arrangement may exist. A fragment that is no step's reactant has seldom had such a start.", "Of 161 random states and tops on covered faces, a search twice as long from another seed found one lower by over 0.1 eV for 29 (18%), by 1.12 eV at most, and only a higher one for 25. It found one for 1 of the 2 that had none.", "In 14 random cases with no spin in the narrower cells, VASP's r²SCAN+rVV10 gave the saddles' heights over their two ends within 0.008 eV of this program's on average (1.0% of their mean size), and 0.04 eV at worst."], "outcome": "The top is a saddle that was converged on DFT's forces, with a negative curvature along its mode. DFT relaxations from its two sides gave the structures before and after it. Those could stop at 0.05 eV/Å, so either may be a shelf and no true minimum.", "top_above_the_reactants_eV": {"covered": {"rev-vdW-DF2": 1.86, "r²SCAN+rVV10": 1.85, "optB88-vdW": 1.88, "RPBE": 2.17, "range": "0.32 eV, 16% of their mean size (0.03 eV without RPBE)"}, "clean": {"rev-vdW-DF2": 1.24, "r²SCAN+rVV10": 1.25, "optB88-vdW": 1.35, "RPBE": 1.48}}, "top_above_the_free_molecule_eV": {"covered": {"rev-vdW-DF2": 1.56, "r²SCAN+rVV10": 1.56, "optB88-vdW": 1.47, "RPBE": 2.37, "range": "0.90 eV, 52% of their mean size (0.09 eV without RPBE)", "signs": "agree"}, "clean": {"rev-vdW-DF2": 0.93, "r²SCAN+rVV10": 0.93, "optB88-vdW": 0.97, "RPBE": 1.62}}, "top_above_the_products_eV": {"covered": {"rev-vdW-DF2": 2.29, "r²SCAN+rVV10": 2.46, "optB88-vdW": 2.3, "RPBE": 1.87, "range": "0.59 eV, 26% of their mean size (0.17 eV without RPBE)"}, "clean": {"rev-vdW-DF2": 2.34, "r²SCAN+rVV10": 2.49, "optB88-vdW": 2.43, "RPBE": 2.56}}, "reaction_energy_eV": {"covered": {"rev-vdW-DF2": -0.43, "r²SCAN+rVV10": -0.61, "optB88-vdW": -0.42, "RPBE": 0.3, "range": "0.91 eV, 207% of their mean size (0.19 eV without RPBE)", "signs": "differ, but only by RPBE's"}, "clean": {"rev-vdW-DF2": -1.09, "r²SCAN+rVV10": -1.25, "optB88-vdW": -1.08, "RPBE": -1.08}}, "rates": {"about": "By transition-state theory, at kT/h over the highest in free energy of the top and the two sides, with no tunnelling, diffusion or count of equivalent paths. Where two fragments meet, a constant is per site, and is to be multiplied by both coverages. The adsorbate's atoms vibrate harmonically on a rigid slab, with imaginary modes and those under 50 cm⁻¹ raised to that, which understates the entropy of what is loosely bound. They leave out the layer's own vibrations and the entropy of its arrangements.", "°C": [200, 300, 400], "forward": {"rev-vdW-DF2_zero_point_change_to_the_top_eV": -0.09, "rev-vdW-DF2_prefactor_over_the_top_at_300_°C_per_s": "2.3e+12", "log10_rate_constant_per_s": {"rev-vdW-DF2": [-6.5, -3.2, -0.8], "r²SCAN+rVV10": [-6.5, -3.1, -0.7], "optB88-vdW": [-6.7, -3.3, -0.9], "RPBE": [-9.9, -6.0, -3.2], "range": [3.4, 2.9, 2.5], "range_without_RPBE": [0.2, 0.2, 0.2]}}, "backward": {"rev-vdW-DF2_zero_point_change_to_the_top_eV": -0.11, "rev-vdW-DF2_prefactor_over_the_top_at_300_°C_per_s": "5.3e+14", "log10_rate_constant_per_s": {"rev-vdW-DF2": [-8.6, -4.4, -1.5], "r²SCAN+rVV10": [-10.4, -5.9, -2.8], "optB88-vdW": [-8.7, -4.5, -1.5], "RPBE": [-4.2, -0.8, 1.6], "range": [6.2, 5.1, 4.4], "range_without_RPBE": [1.8, 1.5, 1.3]}}, "from_the_gas": {"about": "Of an ideal gas that is trapped at every collision, and then either leaves or takes this step, on 15 sites a nm². It assumes a free way to where the path begins, which may be a ready hole in the layer, so the real chance may be orders of magnitude lower.", "collisions_per_site_and_s_at_10_Pa": [12000.0, 11000.0, 10000.0], "log10_chance_per_collision_if_the_way_in_is_free": {"rev-vdW-DF2": [-18.7, -15.7, -13.6], "r²SCAN+rVV10": [-18.8, -15.8, -13.6], "optB88-vdW": [-17.8, -14.9, -12.9], "RPBE": [-27.4, -22.9, -19.7], "range": [9.6, 8.0, 6.8], "range_without_RPBE": [1.0, 0.9, 0.7]}}}, "in_rev-vdW-DF2": {"apart": {"SiH3CH3*": "it lies clear of the slab", "CH3*": "C to 1 Si", "SiH3*": "Si to 1 Si"}, "along_the_path": {"before": {"eV_against_the_top_on_the_structures_mesh": -1.89, "parting_C1–Si5_Å": 1.88, "bonded": "it lies clear of the slab"}, "top": {"eV_against_the_top_on_the_structures_mesh": 0.0, "parting_C1–Si5_Å": 2.59, "bonded": "C to 1 Si"}, "after": {"eV_against_the_top_on_the_structures_mesh": -0.26, "parting_C1–Si5_Å": 3.48, "bonded": "C to 1 Si"}}, "at_the_top": {"bonds_to_the_slab_Å": {"C1–Si(s)": [2.15]}, "own_bonds_Å": {"C1–H2": 1.09, "C1–H3": 1.09, "C1–H4": 1.09, "Si5–H6": 1.5, "Si5–H7": 1.5, "Si5–H8": 1.5}, "bader_charge_e": -0.35, "bader_charges_e": {"C1": -0.48, "H2": 0.03, "H3": 0.03, "H4": 0.04, "Si5": 2.01, "H6": -0.65, "H7": -0.66, "H8": -0.66}, "work_function_eV": {"the_layer_alone": 3.35, "with_it": 3.56}, "moment_of_the_cell_μB": 0.71, "wavenumbers_cm-1": "379i 52 53 87 138 178 216 230 269 296 702 821 854 872 906 909 1336 1349 2080 2129 2131 2980 3128 3148", "to_the_nearest_spectators_Å": ["H4–H(l) 1.93", "H3–H(l) 2.05", "H2–H(l) 2.20"], "structure_Å": "C1 0.00 0.00 2.21; H2 -0.69 0.85 2.22; H3 -0.31 -0.87 2.79; H4 1.06 0.26 2.25; Si5 0.17 0.73 4.69; H6 0.20 2.20 5.00; H7 -1.03 0.12 5.35; H8 1.41 0.09 5.24; Si(s) -0.15 -0.57 0.15; H(l) 2.92 -0.06 1.84; H(l) -1.06 -2.65 2.09; H(l) -2.17 2.42 2.58"}}, "notes": ["Some of the clean face's values are from a cell of another width.", "The top's structure and vibrations were found without spin. Its single point has spin, which lowers it by 0.02 eV in rev-vdW-DF2.", "The two faces' tops are bound in unlike ways, so their difference includes a change of path.", "In RPBE the reactant lies above the free molecule at this structure, so barriers and rates from that state mean little there."], "doubts": ["Some of these results are doubtful; see the notes after them."], "notes_on_the_results": {"doubts": ["The top has a force of 0.48 eV/Å in the run that gave its energy.", "The clean face's top moves distant atoms of the slab by up to 0.45 Å, so its energy may include a change of the face itself.", "Past the top one product has yet to bond to the surface. DFT didn't follow the rest of the way, so the barrier may be too low."]}, "run_times": ["a search for a fragment's layers with the learned potential PET-MAD (224 atoms): 6,146 s on 16 vCPUs (AMD EPYC).", "anneals by molecular dynamics, and relaxations with a learned potential, and not DFT (168 atoms): 145 s on one shared H100.", "relaxations with a learned potential, and not DFT (168 atoms): 2 s on one shared H100.", "rev-vdW-DF2 relaxation of a slab in our DFT code, 2 runs (168 atoms): 158 to 233 s each on 16 vCPUs (AMD EPYC).", "rev-vdW-DF2 single point on a slab in our DFT code, with a search for lower electronic states, 3 runs (168 to 176 atoms): 53 to 403 s each on 16 vCPUs (AMD EPYC).", "a search for a fragment's poses with the learned potential PET-MAD (120 atoms): 258 s on 16 vCPUs (AMD EPYC).", "a search for a step's saddles with the learned potential PET-MAD, 2 runs (120 to 176 atoms): 1,436 to 4,446 s each on 16 vCPUs (AMD EPYC, Intel Xeon).", "a search for a fragment's poses among spectators with the learned potential PET-MAD (176 atoms): 887 s on 16 vCPUs (Intel Xeon).", "rev-vdW-DF2 search for a saddle and its ends in our DFT code, with the learned potential PET-MAD choosing the steps (176 atoms): 1,392 s on 16 vCPUs (Intel Xeon).", "r²SCAN+rVV10 single point on a slab in our DFT code, with a search for lower electronic states, 2 runs (168 to 176 atoms): 156 to 926 s each on 16 vCPUs (AMD EPYC, Intel Xeon).", "optB88-vdW single point on a slab in our DFT code, with a search for lower electronic states, 2 runs (168 to 176 atoms): 53 to 463 s each on 16 vCPUs (AMD EPYC).", "RPBE single point on a slab in our DFT code, with a search for lower electronic states, 2 runs (168 to 176 atoms): 41 to 166 s each on 16 vCPUs (AMD EPYC).", "rev-vdW-DF2 force constants of an adsorbate by finite differences in our DFT code, 2 runs (176 atoms): 545 to 611 s each on 16 vCPUs (AMD EPYC)."]}